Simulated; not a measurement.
{"formula": "C2H3CuN4S", "space_group": "P2_1/c", "property": "band gap under pressure", "method": {"name": "r²SCAN+rVV10, from cells of slightly less and more volume with the shape and atoms relaxed, at 0 K", "program": "dft", "known_error": "In our tests of r²SCAN on nine mostly stiff crystals without moments, the gap's dE/d ln V was on average 1.0 eV from the measured one and its dE/dP 7 meV per GPa, though a soft crystal's error per GPa can be many times that."}, "notes": ["Its molecules, chains or layers are only weakly bound to one another, so the modulus, and any slope per GPa, is rough.", "The remaining notes are on the crystal's structure and ground state.", "Another structure of this formula may hold other molecules, as an isomer does, and then isn't a form of the same compound.", "r²SCAN+rVV10 puts Cu's and Ag's filled d levels too high, so such a compound's gap is typically 0.6 to 1.1 eV too narrow, and can close."], "caution": "Some of these results are doubtful; see the notes after them.", "structure": {"cell": {"a": 7.529, "b": 6.457, "c": 10.766, "beta": 117.52}, "sites": [["Cu", "4e", 0.0085, 0.0929, 0.1583], ["C", "4e", 0.2134, 0.0156, 0.4648], ["C", "4e", 0.4313, 0.6934, 0.6193], ["N", "4e", 0.0738, 0.1892, 0.9168], ["N", "4e", 0.1214, 0.1497, 0.359], ["N", "4e", 0.1345, 0.2299, 0.0509], ["N", "4e", 0.223, 0.0847, 0.5841], ["H", "4e", 0.33, 0.6835, 0.6656], ["H", "4e", 0.447, 0.1991, 0.3228], ["H", "4e", 0.4925, 0.5408, 0.6186], ["S", "4e", 0.2963, 0.7244, 0.9389]], "relaxed_in": "r²SCAN+rVV10", "starting_structure": "a measured one from the Crystallography Open Database"}, "values": {"gap_slope_with_pressure_meV_per_GPa": -43.1, "gap_slope_with_log_volume_eV": 1.04, "least_direct_gap_slope_with_log_volume_eV": 0.97, "hydrostatic_bulk_modulus_GPa": 24.0}, "ground_state": {"method": "r²SCAN+rVV10", "program": "dft", "energy_above_hull_meV_per_atom": 314, "band_gap_eV": 2.45, "magnetic_order": "none"}, "notes_on_the_results": {"notes": ["With 2% less and more volume (steps of 0.02 in ln V), and the shape and atoms relaxed, the pressure changes by +0.52 and −0.44 GPa, which is a bulk modulus of 24.0 GPa. Each 1% of volume changes a by 0.80%, b by 0.09% and c by 0.17%, and the angles too.", "The r²SCAN+rVV10 gap changes by −22 meV when squeezed and by +19 meV when stretched, so dE/d ln V is 1.04 eV and dE/dP is −43.1 meV per GPa.", "The least direct gap changes by −22 meV when squeezed and by +17 meV when stretched, so its dE/d ln V is 0.97 eV and its dE/dP is −40.4 meV per GPa.", "A slope of under 1 eV in the volume is within the method's error, so even its sign is unsure.", "The remaining notes are on the crystal's structure and ground state.", "Its volume ends 5% smaller than in the measured structure from which it began. The calculation leaves out thermal and zero-point expansion.", "Another structure of this formula, a measured one (COD 8107007) in space group P2_1/c too but with its atoms arranged differently, lies 28 meV per atom below the crystal."]}, "run_times": {"this_property": ["r²SCAN+rVV10 relaxation in a fixed cell, 7 runs (44 atoms, 80 k-points): from 27 s (1 step) to 2.9 min (8 steps) on 16 vCPUs (Intel Xeon), summing to 9.3 min.", "r²SCAN+rVV10 single point with band energies, 3 runs (44 atoms, 24 k-points): from 25 s to 33 s (both of those: bands at 38 k-points) on 16 vCPUs (Intel Xeon), summing to 89 s.", "Together these used 2.9 vCPU-hours."]}}